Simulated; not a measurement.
{"formula": "Gd2Ir3Al9", "space_group": "Cmcm", "property": "Mössbauer parameters", "of": {"nucleus": "155Gd"}, "method": {"name": "r²SCAN", "program": "dft", "known_error": "In our tests its isomer shifts missed 17 measured ones by 0.02 mm/s on average, of a range of 0.7."}, "notes": ["The parameters are for atoms at rest. Velocities are for the γ ray of 86.5 keV. The coupling is eQVzz, for the ground level's tabulated quadrupole moment Q of +1270 mb (Stone, IAEA, INDC(NDS)-0833, 2021).", "The isomer shift is against a source in SmPd₃, from the density at the nucleus by a straight line that is fitted to the measured shifts of 17 sites. Thirteen of those sites are in closely related silicides, and none is in an oxide. In our tests on three metals, Vzz was 0.4 to 1.6 times the measured one.", "Spin–orbit coupling is left out, which can move the gradients at and beside Gd and Ir. In our tests it moved some heavy elements' by next to nothing, and Bi's in Bi₂Se₃ by over half.", "The gradients are those of the magnetic state, whose order, uneven filling of the orbitals or slight distortion can give a site a gradient or an asymmetry that the structure's symmetry forbids.", "The remaining notes are on the crystal's structure and ground state.", "r²SCAN can choose the wrong magnetic order in a metal."], "caution": "The crystal's structure or ground state is in some doubt; see the notes after the results.", "values": {"sites": {"Gd": {"isomer_shift_mm_per_s": 0.54, "quadrupole_coupling_mm_per_s": -1.13, "Vzz_1e21_V_per_m2": -2.58, "asymmetry": 0.58, "Vzz_axis": "along c (towards a neighbouring Al)"}}}, "structure": {"cell": {"a": 13.003, "b": 7.588, "c": 9.464}, "sites": [["Gd", "8g", 0.1618, 0.167, 0.25], ["Ir", "4a", 0, 0, 0], ["Ir", "8e", 0.3283, 0, 0], ["Al", "4c", 0, 0.8699, 0.25], ["Al", "8f", 0, 0.3337, 0.0473], ["Al", "8g", 0.1042, 0.5565, 0.25], ["Al", "16h", 0.1668, 0.1685, 0.5734]], "relaxed_in": "r²SCAN", "starting_structure": "a calculated one from the Materials Project"}, "ground_state": {"method": "r²SCAN", "program": "dft", "energy_above_hull_meV_per_atom": 0, "magnetic_order": "antiferromagnetic", "kind_of_order_is_decided_in_this_method": false}, "notes_on_the_results": {"notes": ["No hyperfine field is given, since in our tests at Eu and Gd its contact part was 3 to 8 times the whole measured field.", "The remaining notes are on the crystal's structure and ground state.", "The magnetic order is undecided, since the lowest states are too close to rank with confidence."]}, "run_times": {"this_property": ["r²SCAN single point with electric field gradients, 2 runs (56 atoms, spin-polarised): 2.0 min (72 k-points) and 5.9 min (120 k-points) on 16 vCPUs."]}}